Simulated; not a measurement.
{"formula": "BiInSe3", "space_group": "Cmc2_1", "property": "Bader charges", "method": {"name": "r²SCAN+rVV10, with Bader's analysis of the density", "program": "our DFT code", "known_error": "In our tests on over 100 crystals, our DFT code's and VASP's mean charges of an element differed by 0.01 e in the median, and by about 0.3 e at most, in perchlorates, where our DFT code's match a calculation with all the electrons."}, "notes": ["Sites are numbered by element in the order of the structure's list, and are given only where an element's atoms differ by 0.05 e or more.", "A Bader charge is not an oxidation state: in a salt it's usually smaller, and in an alloy it also counts how the atoms share the space.", "Our own script averages the atoms' charges, and gives any maximum of the density on a bond between two like atoms of a non-metal or metalloid to those atoms.", "The values leave out spin–orbit coupling.", "The remaining notes are on the crystal's structure and ground state.", "Without spin–orbit coupling, the gap in r²SCAN+rVV10 of a compound of Pb, Bi or Po can be far wider than the real one, as it is in PbTe and Bi₂Te₃.", "With spin–orbit coupling a gap in r²SCAN+rVV10 is usually too narrow, so it needn't be nearer the real one than the gap without."], "caution": "The crystal's structure or ground state is in some doubt; see the notes after the results.", "structure": {"cell": {"a": 3.973, "b": 20.005, "c": 7.055}, "sites": [["Bi", "4a", 0, 0.1527, 0], ["In", "4a", 0, 0.3497, 0.0138], ["Se", "4a", 0, 0.0824, 0.3436], ["Se", "4a", 0, 0.2397, 0.6437], ["Se", "4a", 0, 0.4256, 0.3335]], "relaxed_in": "r²SCAN+rVV10", "starting_structure": "a calculated one from the Alexandria database"}, "values": {"mean_charges_e": {"Bi": 1.12, "In": 1.17, "Se": -0.76}, "charges_of_unlike_sites_e": {"Se1": -0.71, "Se2": -0.9, "Se3": -0.67}, "mean_basin_volumes_Å3": {"Bi": 23.5, "In": 18.2, "Se": 32.8}}, "ground_state": {"method": "r²SCAN+rVV10", "program": "our DFT code", "energy_above_hull_meV_per_atom": 24, "magnetic_order": "none"}, "notes_on_the_results": {"notes": ["The remaining notes are on the crystal's structure and ground state.", "Another structure of this formula, one built by analogy in space group P2_1/m, lies 22 meV per atom below the crystal."]}, "run_times": {"this_property": ["Our DFT code, r²SCAN+rVV10 single point with Bader charges (10 atoms, 144 k-points): 42 s on 4 vCPUs (AMD EPYC)."]}}